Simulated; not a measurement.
{"formula": "Sr4Bi2O", "space_group": "I4/mmm", "property": "point defect", "of": {"defect": "Bi vacancy"}, "method": {"name": "r²SCAN+rVV10 supercell at one k-point, searched from several starting structures in PBEsol, corrected for its size, and set against HSE06's band edges", "program": "VASP 6.6.1, with our DFT code for the band edges and the permittivity, and pydefect 0.10.1 for the correction", "known_error": "Seven anion vacancies' levels were 0.6 eV from measured ones on average; formation energies were 0.5 eV off for Schottky and Frenkel pairs, nearly all in halides, and a like calculation of neutral oxygen vacancies was 0.8 eV off."}, "notes": ["The remaining notes are on the crystal's structure and ground state.", "Without spin–orbit coupling, the gap in r²SCAN+rVV10 of a compound of Pb, Bi or Po can be far wider than the real one, as it is in PbTe and Bi₂Te₃.", "With spin–orbit coupling a gap in r²SCAN+rVV10 is usually too narrow, so it needn't be nearer the real one than the gap without."], "caution": "Some of these results are doubtful; see the notes after them.", "structure": {"cell": {"a": 5, "c": 17.445}, "sites": [["Sr", "4c", 0, 0.5, 0], ["Sr", "4e", 0, 0, 0.1668], ["Bi", "4e", 0, 0, 0.361], ["O", "2a", 0, 0, 0]], "relaxed_in": "r²SCAN+rVV10", "starting_structure": "a calculated one from the Open Quantum Materials Database"}, "values": {"host_band_gap_eV": 1.42, "stable_charges": [2, 1, 0], "transition_levels": [{"charges": "+2/+1", "above_valence_band_eV": 0.48, "below_conduction_band_eV": 0.94}, {"charges": "+1/0", "above_valence_band_eV": 1.42, "below_conduction_band_eV": 0.0, "kind": "shallow donor"}], "formation_energy_with_fermi_level_at_valence_band_top_eV": {"+2": -0.89, "+1": -0.4, "0": 1.01}, "formation_energy_with_fermi_level_in_mid_gap_eV": 0.31, "growth_for_these_energies": {"favours_the_defect": "most", "chemical_potentials_from_elements_at_0_K_eV": {"Bi": -3.04}, "in_equilibrium_with": ["elemental Sr", "solid SrO from the Materials Project"]}, "opposite_growth": {"chemical_potentials_from_elements_at_0_K_eV": {"Bi": -0.13}, "in_equilibrium_with": ["solid SrO from the Materials Project", "solid Sr₂Bi₃ from the Materials Project"], "adds_to_formation_energy_eV": 2.91}, "unpaired_electrons": {"+2": 1, "+1": 0}, "capture_of_a_carrier": {"charge_before": 2, "captures": "electron", "zero_phonon_line_eV": 0.94, "relaxation_energy_eV": 0.43, "mean_phonon_energy_meV": 21, "huang_rhys_factor": 20.3, "classical_barrier_to_nonradiative_capture_eV": 0.15, "emission_peak_if_radiative_eV": 0.5, "emission_width_at_300_K_eV": 0.36}}, "ground_state": {"method": "r²SCAN+rVV10", "program": "our DFT code", "energy_above_hull_meV_per_atom": 0, "magnetic_order": "none"}, "notes_on_the_results": {"notes": ["By its imaginary polar vibration the perfect crystal would distort at 0 K, and these numbers are for the undistorted form.", "Charges from +3 to −1 were calculated, in a supercell of 56 atoms whose images lie 10.0 Å apart. There, at one mean-value k-point, away from Γ, VASP relaxed twelve defect structures with PBEsol, and then, with r²SCAN+rVV10, the best at each charge that the defect held. A relaxation stops, often at its first step in the second functional, once it is predicted to gain under 4 meV more in the first or 8 meV in the second, and that gain is counted. One that runs out of steps may have up to 50 meV left. The size correction (after Kumagai and Oba) uses a static permittivity taken as 18 to over 200 by axis. In our DFT code's perturbation theory with r²SCAN a polar vibration is imaginary, at 34i cm⁻¹, so the crystal has no static permittivity of its own, and that vibration is taken as real and very soft.", "Aligned by the mean electrostatic potential, HSE06's valence-band top lies 0.17 eV below r²SCAN+rVV10's, and its conduction-band bottom 0.08 eV above r²SCAN+rVV10's, whose gap is 1.17 eV with the supercell's settings. These values leave out spin–orbit coupling, which narrows the ground state's gap by 0.51 eV. Unless it is said below, a deep level stays put while those edges move, so its depth changes by that edge's shift.", "The level (+1/0) is shallow: no deeper state of its electron was found by a search that began in PBEsol, and a hydrogen-like model with a calculated band mass of 0.25 free-electron masses binds it by under 0.01 eV.", "At a charge of +2, with one unpaired electron, its 9 nearest Sr (at first 3.39 to 3.57 Å away) move about 0.1 Å outwards. At a charge of +1, its 9 nearest Sr (at first 3.39 to 3.57 Å away) move by up to 0.1 Å outwards and 0.4 Å inwards.", "At a charge of +2 the defect can capture an electron from the conduction-band bottom, which frees 0.94 eV. The atoms then move, by 6.6 amu^½ Å in mass-weighted distance, and give 0.43 eV to phonons, so the emission peaks at 0.50 eV. Of that relaxation, 0.18 eV is the correction for the cell's size, mostly for the ions' polarisation beyond it. The motion and its forces are only those within the cell. By the forces that set off that motion, the phonons' mean energy is 21 meV, and so the Huang–Rhys factor is 20. That makes the band 0.23 eV wide at half its height in the cold, and 0.36 eV at 300 K. The two states' parabolas cross 0.15 eV up, which is the classical barrier to capture without light. Any error in HSE06's gap passes into these energies. Stiff modes rule the phonons' mean energy, so the Huang–Rhys factor is a lower bound. In our tests in GaN, this method's emission peaks were 0.15 to 0.9 eV too low.", "These numbers aren't settled, and are only for information. With the Fermi level at the valence-band top, the formation energy came out at −0.24 eV at a charge of +3.", "With the Fermi level at the valence-band top, the formation energy is 2.79 eV at a charge of −1. By these runs that charge is never stable, and in a larger cell the defect may not keep it.", "O₂ is taken as no richer than at 1000 K and 1 bar, and all else is at 0 K. With the Fermi level less than 0.44 eV above the valence-band top its energy is below zero, so it would form until it had pushed the Fermi level back."]}, "run_times": {"this_property": ["Our DFT code, r²SCAN single point, 2 runs (7 atoms): 9 s (75 k-points) and 10 s (243 k-points) on 4 vCPUs (AMD EPYC).", "Our DFT code, r²SCAN single point with band energies, 4 runs (7 atoms, 75 k-points): from 5 s (bands at 6 k-points) to 10 s (bands at 50 k-points) on 4 vCPUs (AMD EPYC), summing to 28 s.", "Our DFT code, HSE06 single point (7 atoms, 64 k-points): 39 s on 16 vCPUs (Intel Xeon).", "Our DFT code, r²SCAN single point with band energies (7 atoms, 147 k-points, bands at 4 k-points): 8 s on 4 vCPUs (Intel Xeon).", "Our DFT code, r²SCAN DFPT Γ-point phonons, permittivity and Born charges with their ground state (7 atoms, 100 k-points, further k-points of its own for the field's response): 56 s on 16 vCPUs (Intel Xeon).", "Our DFT code, r²SCAN DFPT Γ-point phonons with their ground state (7 atoms, 392 k-points): 22 s on 16 vCPUs (AMD EPYC).", "pydefect, finite-size charge corrections, 15 runs: 2 to 4 s each on 4 vCPUs, summing to 35 s.", "Its runs, timed or not, include those on the perfect crystal, and any on an element, but not those behind its hull of competing phases."]}}